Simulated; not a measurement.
{"formula": "CuCl", "space_group": "F-43m", "property": "the elastic constants, and the bulk, shear and Young's moduli, in a hybrid", "method": {"name": "small strains in a hybrid, starting from the crystal as relaxed in B3LYP", "program": "dft", "run_in": "B3LYP", "as_run": ["The DFT code strained the relaxed crystal in B3LYP. Its stresses are corrected for a coarse k-mesh by runs of r²SCAN."], "in_general": "The crystal is strained slightly along each independent direction, in the hybrid that relaxed it and its own magnetic order. Each cell's atoms are relaxed on a coarse k-mesh, and r²SCAN's change of stress on a fine one corrects for that, except in a magnetic or correlated insulator, or where a strain nearly closes r²SCAN's gap. The moduli are Hill's means at 0 K. The DFT code relaxes the crystal and each strained cell's atoms, and gives the stresses. Our own scripts combine them and fit the constants."}, "notes": ["The DFT code strained the relaxed crystal in B3LYP. Its stresses are corrected for a coarse k-mesh by runs of r²SCAN."], "structure": {"cell": {"a": 5.545}, "sites": [["Cu", "4a", 0, 0, 0], ["Cl", "4c", 0.25, 0.25, 0.25]], "relaxed_in": "B3LYP", "starting_structure": "a measured one from the Crystallography Open Database"}, "values": {"bulk_modulus_in_GPa": 41, "shear_modulus_in_GPa": 12, "Young's_modulus_in_GPa": 33}, "notes_on_the_results": {"notes": ["Elastic constants in GPa (atoms relaxed under strains of about 1%): C₁₁ = 49.7, C₁₂ = 36.3, C₄₄ = 17.9.", "A polycrystal, by Hill's mean: bulk modulus 40.8 GPa, shear modulus 12.1 GPa, Young's modulus 33.0 GPa, Poisson's ratio 0.37.", "Held at the hybrid's lattice and not its own, and with its atoms relaxed, r²SCAN gives a bulk modulus of 32.3 GPa and a shear modulus of 13.0 GPa."]}, "run_times": {"this_calculation": ["r²SCAN relaxation in a fixed cell for the elastic constants, 3 runs (2 atoms, 11×11×11 k-mesh): from 3 s (1 step) to 23 s (3 steps) on 4 vCPUs, summing to 39 s.", "B3LYP relaxation in a fixed cell for the elastic constants, 2 runs (2 atoms, 6×6×6 k-mesh): 6 s (1 step) and 16 s (2 steps) on 16 vCPUs (AMD EPYC).", "r²SCAN single point for the elastic constants, 4 runs (2 atoms): from 2 s (6×6×6 k-mesh) to 5 s (11×11×11 k-mesh) on 4 vCPUs, summing to 14 s.", "Together these used 9.4 vCPU-minutes."]}}